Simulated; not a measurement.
{"material": "P6/mmm YCu₅(10-10) on Cmc2₁ WP₂(010)", "family": "joints between two conductors", "design": {"substrate": "WP2", "film": "YCu5", "fit": 1}, "method": "One abrupt interface between two stoichiometric slabs in vacuum, at 0 K, with the film strained to the substrate. Indices are on the axes of each space group's standard setting. Each crystal was relaxed beforehand in r²SCAN+rVV10 in VASP. The learned potential PET-MAD ranked its faces and endings, and with D3 chose the arrangement, and but for magnetic metals and some other magnets set the film's thinning and inner displacements and each slab's far face, which DFT holds as they are. r²SCAN+rVV10 in our DFT code (PAW, 480 eV, dipole correction) relaxed up to 6 Å on each side of the interface, and the same atoms of each slab alone, for up to three pairs of endings. The values are those of the pair with the highest work of separation less the cost of its two cuts, which is the potential's less what the bare slabs gain in DFT.", "check_against_measurements": {"summary": "The works were compared with published values for 30 pairs. The 6 pairs of solid elements, whose values rest on estimated surface energies, were 0.27 J/m² off (root mean square), but the 24 of a metal on a carbide, nitride or boride, mostly measured as liquid drops and then raised by 28% (the median by which the solid metals' calculated surface energies exceed their liquids' measured surface tensions), were 1.3 J/m² too high on average, and their differences hardly beat predicting none (1.15 against 1.26 J/m²). The work functions of 41 faces, nearly all of elements, were 0.31 eV off, and 0.11 eV too low on average. Works between other compounds, and the distance, are unchecked. About a fifth of the library was added after this comparison: most of its magnets, ordered alloys and semimetals, every crystal of over 24 atoms, and those with Pr, Nd or a noble gas.", "properties": {"work of separation": {"bar": "missed, with an error in a change of 1.18 J/m², against a bar of 0.45 and 1.44 for predicting no change", "least_change_taken_as_resolved": "1.45 J/m²"}, "contact potential": {"bar": "missed, with an error in a change of 0.41 eV, against a bar of 0.30 and 0.82 for predicting no change", "least_change_taken_as_resolved": "0.45 eV"}}}, "warnings": ["Nothing tests how far the two crystals would react in time, or whether this interface could be grown. Other faces, endings or oxygen contents can give very different values."], "substrate": {"formula": "WP2", "space_group": "Cmc2_1", "lattice_lengths_A": [3.172, 11.144, 4.972], "face": "(010)", "cells_in_the_ending": 1, "outer_planes_before_relaxing": "P, WP at 1.3 Å", "on_the_relaxed_bare_face": "each element's outermost atom lies at a depth of 0.0 Å for P and 1.4 Å for W", "bare_work_function_eV": 5.06}, "film": {"formula": "YCu5", "space_group": "P6/mmm", "lattice_lengths_A": [4.995, 4.995, 4.01], "face": "(10-10)", "cells_in_the_ending": 1, "outer_planes_before_relaxing": "YCu, Cu at 1.4 Å, Cu₂ at 2.2 Å, Cu at 2.9 Å", "on_the_relaxed_bare_face": "each element's outermost atom lies at a depth of 0.0 Å for Y and 0.0 Å for Cu", "note": "The lattice lengths are the unstrained crystal's, and the bare levels the strained film's.", "bare_work_function_eV": 3.42}, "fit": "4 cells of YCu₅(10-10) on 5 of WP₂(010), with [1-210] along [001], in 78.8 Å² and 162 atoms; the film is strained by −0.4% and −1.1% in the plane and +1.0% along its normal", "values": {"work_of_separation_J_per_m2": 2.83, "shortest_distance_across_A": 2.1, "contact_potential_eV": -1.64}, "standard_errors": {}, "definitions": {"work_of_separation_J_per_m2": "The energy to part the interface into two relaxed slabs, with the film still strained.", "shortest_distance_across_A": "The shortest distance between an atom of the substrate and one of the film.", "contact_potential_eV": "The film's work function less the substrate's, on the bare faces that join."}, "search": ["the learned potential PET-MAD, with D3's dispersion, relaxed 32 placings of 2 pairs of endings, and has a work of separation of 3.17 J/m² for this one", "WP₂ ends, before relaxing and in one cell of its face, in P, WP at 1.3 Å", "YCu₅ ends, before relaxing and in one cell of its face, in YCu, Cu at 1.4 Å, Cu₂ at 2.2 Å, Cu at 2.9 Å"], "other_endings": ["in the same DFT with YCu₅ ending in Cu, Cu₂ at 0.7 Å, Cu at 1.4 Å, YCu at 2.9 Å, which ranks 0.53 J/m² behind: contact potential −0.71 eV and work of separation 2.30 J/m², with a bare work function of 4.35 eV for YCu₅ and Cu–P nearest across (its joined cell's furthest atom, of P, moved 0.32 Å)"], "bonding": "shortest distance across 2.10 Å (Cu–P, the film's atom first); contacts within 1.17 times their covalent radii and 0.7 Å of both atoms' shortest: Cu–P 8.9 per nm² at 2.10–2.50 Å, Y–P 7.6 per nm² at 2.77–3.05 Å, Cu–W 1.3 per nm² at 2.91 Å, Y–W 5.1 per nm² at 3.20–3.40 Å", "structure": {"cell_A": [[0.0, 4.972, 0.0], [-15.858, 0.0, 0.0], [0.0, 0.0, 43.2]], "symbols": "P W P P W P P W P P W P P W P P W P P W P P W P P W P P W P P W P P W P P W P P W P P W P P W P P W P P W P P W P P W P P W P P W P P W P P W P P W P P W P P W P P W P P W P P W P Cu Cu Cu Cu Y Cu Cu Cu Cu Cu Y Cu Cu Cu Cu Cu Y Cu Cu Cu Cu Cu Y Cu Cu Cu Cu Cu Y Cu Cu Cu Cu Cu Y Cu Cu Cu Cu Cu Y Cu Cu Cu Cu Cu Y Cu Cu Cu Cu Cu Y Cu Cu Cu Cu Cu Y Cu Cu Cu Cu Cu Y Cu Cu Cu Cu Cu Y Cu", "substrate_atoms": 90, "positions_from_the_learned_potential_A": [[-11.1, 3.79, 7.25], [-12.68, 2.5, 8.66], [-11.1, 0.56, 8.62], [-11.1, 3.08, 10.39], [-9.51, 4.97, 10.56], [-11.1, 1.46, 11.79], [-9.51, 3.98, 12.88], [-11.1, 2.48, 14.08], [-9.51, 0.58, 14.35], [-9.51, 3.07, 15.9], [-11.1, 4.97, 16.16], [-9.51, 1.49, 17.36], [-11.08, 3.96, 18.5], [-12.67, 2.49, 19.71], [-11.09, 0.57, 19.97], [-11.12, 3.1, 21.65], [-9.52, 4.95, 21.79], [-11.24, 1.29, 23.1], [-7.93, 3.79, 7.25], [-9.51, 2.5, 8.66], [-7.93, 0.56, 8.62], [-7.92, 3.08, 10.39], [-6.34, 4.97, 10.56], [-7.93, 1.46, 11.79], [-6.34, 3.98, 12.88], [-7.93, 2.48, 14.08], [-6.34, 0.58, 14.35], [-6.34, 3.07, 15.9], [-7.93, 4.97, 16.16], [-6.34, 1.49, 17.36], [-7.96, 3.96, 18.51], [-9.52, 2.49, 19.78], [-7.95, 0.57, 19.97], [-7.91, 3.1, 21.65], [-6.28, 4.96, 21.7], [-7.8, 1.29, 23.1], [-4.75, 3.79, 7.25], [-6.34, 2.5, 8.66], [-4.75, 0.56, 8.62], [-4.75, 3.08, 10.39], [-3.17, 4.97, 10.56], [-4.76, 1.46, 11.79], [-3.17, 3.98, 12.88], [-4.76, 2.48, 14.08], [-3.17, 0.58, 14.35], [-3.17, 3.07, 15.9], [-4.76, 4.97, 16.16], [-3.17, 1.49, 17.36], [-4.8, 3.94, 18.43], [-6.37, 2.49, 19.72], [-4.82, 0.6, 19.82], [-4.73, 3.09, 21.53], [-3.14, 4.94, 21.44], [-4.51, 1.31, 22.85], [-1.58, 3.79, 7.25], [-3.17, 2.5, 8.66], [-1.58, 0.56, 8.62], [-1.58, 3.08, 10.39], [-15.85, 4.97, 10.56], [-1.58, 1.46, 11.79], [-0.0, 3.98, 12.88], [-1.59, 2.48, 14.08], [-0.0, 0.58, 14.35], [-0.0, 3.07, 15.9], [-1.59, 4.97, 16.16], [-0.0, 1.49, 17.36], [-1.59, 3.93, 18.39], [-3.19, 2.48, 19.62], [-1.59, 0.63, 19.71], [-1.59, 3.07, 21.48], [-0.03, 4.94, 21.44], [-1.58, 1.28, 22.76], [-14.27, 3.79, 7.25], [-15.85, 2.5, 8.66], [-14.27, 0.56, 8.62], [-14.27, 3.08, 10.39], [-12.68, 4.97, 10.56], [-14.27, 1.46, 11.79], [-12.69, 3.98, 12.88], [-14.27, 2.48, 14.08], [-12.69, 0.58, 14.35], [-12.69, 3.07, 15.9], [-14.27, 4.97, 16.16], [-12.69, 1.49, 17.36], [-14.23, 3.94, 18.43], [-15.85, 2.48, 19.62], [-14.21, 0.6, 19.81], [-14.31, 3.08, 21.53], [-12.75, 4.96, 21.7], [-14.53, 1.31, 22.85], [-11.51, 3.61, 35.95], [-13.49, 4.81, 35.24], [-13.49, 2.41, 35.24], [-11.51, 1.12, 34.75], [-11.51, 3.61, 33.21], [-13.49, 1.12, 33.17], [-11.51, 1.12, 31.71], [-13.49, 2.36, 31.02], [-13.49, 4.85, 31.02], [-11.51, 3.61, 30.3], [-11.53, 1.12, 28.88], [-13.51, 3.6, 28.84], [-11.5, 3.59, 27.44], [-13.44, 4.81, 26.65], [-13.44, 2.36, 26.63], [-11.44, 1.12, 26.08], [-11.39, 3.64, 24.5], [-13.2, 1.0, 24.51], [-15.48, 3.61, 35.95], [-1.6, 4.81, 35.24], [-1.6, 2.41, 35.24], [-15.48, 1.12, 34.75], [-15.48, 3.61, 33.21], [-1.6, 1.12, 33.17], [-15.47, 1.12, 31.71], [-1.6, 2.36, 31.02], [-1.6, 4.85, 31.02], [-15.47, 3.61, 30.3], [-15.48, 1.12, 28.85], [-1.6, 3.65, 28.89], [-15.45, 3.6, 27.32], [-1.6, 4.82, 26.7], [-1.6, 2.35, 26.88], [-15.39, 1.12, 26.05], [-15.3, 3.65, 24.31], [-1.6, 1.33, 24.86], [-3.58, 3.61, 35.95], [-5.56, 4.81, 35.24], [-5.57, 2.41, 35.24], [-3.58, 1.12, 34.75], [-3.59, 3.61, 33.21], [-5.56, 1.12, 33.17], [-3.58, 1.12, 31.71], [-5.56, 2.36, 31.02], [-5.56, 4.85, 31.02], [-3.58, 3.61, 30.3], [-3.58, 1.12, 28.84], [-5.55, 3.6, 28.84], [-3.6, 3.6, 27.32], [-5.61, 4.82, 26.65], [-5.62, 2.37, 26.63], [-3.66, 1.13, 26.05], [-3.78, 3.66, 24.31], [-5.85, 1.0, 24.5], [-7.55, 3.61, 35.95], [-9.53, 4.81, 35.24], [-9.53, 2.41, 35.24], [-7.55, 1.12, 34.75], [-7.55, 3.61, 33.21], [-9.53, 1.12, 33.17], [-7.54, 1.12, 31.71], [-9.53, 2.36, 31.02], [-9.53, 4.85, 31.02], [-7.54, 3.61, 30.3], [-7.54, 1.12, 28.88], [-9.53, 3.6, 28.88], [-7.55, 3.59, 27.44], [-9.53, 4.82, 26.72], [-9.53, 2.37, 26.71], [-7.61, 1.12, 26.09], [-7.66, 3.64, 24.5], [-9.52, 1.01, 24.51]], "relaxed_positions_A": [[-11.1, 3.79, 7.25], [-12.68, 2.5, 8.66], [-11.1, 0.56, 8.62], [-11.1, 3.08, 10.39], [-9.51, 4.97, 10.56], [-11.1, 1.46, 11.79], [-9.51, 3.98, 12.88], [-11.1, 2.48, 14.08], [-9.51, 0.58, 14.35], [-9.51, 3.07, 15.9], [-11.1, 4.97, 16.16], [-9.51, 1.49, 17.36], [-11.09, 3.96, 18.49], [-12.67, 2.48, 19.71], [-11.09, 0.56, 19.96], [-11.12, 3.07, 21.64], [-9.52, 4.94, 21.78], [-11.23, 1.33, 23.04], [-7.93, 3.79, 7.25], [-9.51, 2.5, 8.66], [-7.93, 0.56, 8.62], [-7.92, 3.08, 10.39], [-6.34, 4.97, 10.56], [-7.93, 1.46, 11.79], [-6.34, 3.98, 12.88], [-7.93, 2.48, 14.08], [-6.34, 0.58, 14.35], [-6.34, 3.07, 15.9], [-7.93, 4.97, 16.16], [-6.34, 1.49, 17.36], [-7.95, 3.96, 18.49], [-9.52, 2.48, 19.77], [-7.94, 0.56, 19.96], [-7.91, 3.07, 21.64], [-6.28, 4.93, 21.7], [-7.8, 1.33, 23.04], [-4.75, 3.79, 7.25], [-6.34, 2.5, 8.66], [-4.75, 0.56, 8.62], [-4.75, 3.08, 10.39], [-3.17, 4.97, 10.56], [-4.76, 1.46, 11.79], [-3.17, 3.98, 12.88], [-4.76, 2.48, 14.08], [-3.17, 0.58, 14.35], [-3.17, 3.07, 15.9], [-4.76, 4.97, 16.16], [-3.17, 1.49, 17.36], [-4.79, 3.94, 18.43], [-6.36, 2.48, 19.71], [-4.8, 0.58, 19.83], [-4.74, 3.04, 21.55], [-3.15, 4.88, 21.47], [-4.5, 1.31, 22.84], [-1.58, 3.79, 7.25], [-3.17, 2.5, 8.66], [-1.58, 0.56, 8.62], [-1.58, 3.08, 10.39], [-15.85, 4.97, 10.56], [-1.58, 1.46, 11.79], [0.0, 3.98, 12.88], [-1.59, 2.48, 14.08], [0.0, 0.58, 14.35], [0.0, 3.07, 15.9], [-1.59, 4.97, 16.16], [0.0, 1.49, 17.36], [-1.59, 3.92, 18.4], [-3.18, 2.46, 19.64], [-1.59, 0.6, 19.75], [-1.59, 3.0, 21.54], [-0.02, 4.88, 21.47], [-1.59, 1.2, 22.78], [-14.27, 3.79, 7.25], [-15.85, 2.5, 8.66], [-14.27, 0.56, 8.62], [-14.27, 3.08, 10.39], [-12.68, 4.97, 10.56], [-14.27, 1.46, 11.79], [-12.69, 3.98, 12.88], [-14.27, 2.48, 14.08], [-12.69, 0.58, 14.35], [-12.69, 3.07, 15.9], [-14.27, 4.97, 16.16], [-12.69, 1.49, 17.36], [-14.25, 3.94, 18.43], [-15.85, 2.46, 19.64], [-14.23, 0.58, 19.83], [-14.29, 3.04, 21.55], [-12.75, 4.93, 21.7], [-14.53, 1.31, 22.84], [-11.51, 3.64, 36.03], [-13.49, 4.84, 35.32], [-13.49, 2.44, 35.32], [-11.51, 1.16, 34.83], [-11.51, 3.64, 33.29], [-13.49, 1.16, 33.25], [-11.51, 1.16, 31.79], [-13.49, 2.4, 31.1], [-13.49, 4.88, 31.1], [-11.51, 3.64, 30.38], [-11.52, 1.15, 28.94], [-13.49, 3.63, 28.9], [-11.48, 3.62, 27.48], [-13.43, 4.85, 26.71], [-13.43, 2.39, 26.68], [-11.44, 1.15, 26.12], [-11.38, 3.65, 24.53], [-13.22, 1.01, 24.52], [-15.47, 3.64, 36.03], [-1.6, 4.84, 35.32], [-1.6, 2.44, 35.32], [-15.47, 1.16, 34.83], [-15.48, 3.64, 33.29], [-1.6, 1.16, 33.25], [-15.47, 1.16, 31.79], [-1.59, 2.4, 31.1], [-1.59, 4.88, 31.1], [-15.47, 3.64, 30.38], [-15.48, 1.15, 28.91], [-1.59, 3.66, 28.95], [-15.44, 3.63, 27.38], [-1.59, 4.84, 26.76], [-1.59, 2.39, 26.88], [-15.39, 1.14, 26.1], [-15.27, 3.67, 24.36], [-1.59, 1.28, 24.88], [-3.58, 3.64, 36.03], [-5.56, 4.84, 35.32], [-5.56, 2.44, 35.32], [-3.58, 1.16, 34.83], [-3.58, 3.64, 33.29], [-5.56, 1.16, 33.25], [-3.58, 1.16, 31.79], [-5.56, 2.4, 31.1], [-5.56, 4.88, 31.1], [-3.58, 3.64, 30.38], [-3.58, 1.15, 28.91], [-5.55, 3.63, 28.9], [-3.61, 3.63, 27.38], [-5.62, 4.85, 26.71], [-5.62, 2.39, 26.68], [-3.66, 1.14, 26.1], [-3.78, 3.67, 24.36], [-5.83, 1.01, 24.52], [-7.55, 3.64, 36.03], [-9.53, 4.84, 35.32], [-9.53, 2.44, 35.32], [-7.55, 1.16, 34.83], [-7.55, 3.64, 33.29], [-9.52, 1.16, 33.25], [-7.54, 1.16, 31.79], [-9.52, 2.4, 31.1], [-9.52, 4.88, 31.1], [-7.54, 3.64, 30.38], [-7.53, 1.15, 28.94], [-9.52, 3.64, 28.93], [-7.56, 3.62, 27.48], [-9.52, 4.86, 26.75], [-9.52, 2.39, 26.73], [-7.6, 1.15, 26.12], [-7.66, 3.65, 24.53], [-9.52, 1.03, 24.48]], "largest_force_eV_per_A": 0.014}, "run_times": ["structure search with the learned potential PET-MAD and D3 (162 atoms): 276 s on 16 vCPUs (AMD EPYC).", "r²SCAN+rVV10 relaxation of a slab in our DFT code, 5 runs (72 to 162 atoms): 113 to 1,089 s each on 16 vCPUs (Intel Xeon).", "r²SCAN+rVV10 single point of a slab in our DFT code, 5 runs (72 to 162 atoms): 98 to 952 s each on 16 vCPUs (Intel Xeon)."]}